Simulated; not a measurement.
{"formula": "Bi6ZnO8(SO4)2", "space_group": "C2", "property": "electronic permittivity and Born charges", "method": {"name": "HSE06 perturbation theory, with the ions held, on the structure from r²SCAN", "program": "dft", "known_error": "In our tests of HSE06 on 19 crystals without moments, the electronic permittivity was typically 2% from the measured one, and at worst 35% too low."}, "notes": ["The indices and the reflectance, at normal incidence, hold well below the gap and above the vibrations, and the polarisability is by Clausius and Mossotti's relation. A single permittivity is a mean over directions, and the single index and the reflectance follow from the mean electronic permittivity. The principal indices are listed lowest first, and the birefringence is their spread.", "Tensors have x along a and y in the plane of a and b, and a Born tensor is that of the atom at its site's listed position, with a row for each direction of the field. An element's sites are numbered in the structure's order.", "The structure's stability wasn't tested in HSE06.", "The values leave out spin–orbit coupling.", "The remaining notes are on the crystal's structure and ground state.", "With spin–orbit coupling a gap in r²SCAN is usually too narrow, so it needn't be nearer the real one than the gap without."], "values": {"electronic_permittivity": 4.13, "refractive_index": 2.03, "principal_refractive_indices": [1.94, 2.044, 2.106], "birefringence": 0.166, "reflectance_below_the_gap": 0.116, "electronic_polarisability_Å3_per_formula_unit": 44.0, "electronic_permittivity_tensor": [[3.77, 0, -0.05], [0, 4.18, 0], [-0.05, 0, 4.43]], "born_charges_e": [{"site": "Bi1", "mean": 4.24, "tensor": [[3.09, 0.19, -0.18], [0.27, 4.42, -0.37], [-0.32, -0.07, 5.21]]}, {"site": "Bi2", "mean": 4.07, "tensor": [[3.15, -0.01, -0.09], [0.07, 4.39, 0], [0.28, -0.02, 4.65]]}, {"site": "Bi3", "mean": 3.94, "tensor": [[3.39, -0.15, 0.03], [-0.13, 3.79, -0.27], [-0.13, -0.44, 4.65]]}, {"site": "Zn", "mean": 2.48, "tensor": [[2.94, 0, -0.1], [0, 2.35, 0], [-0.25, 0, 2.16]]}, {"site": "S", "mean": 4.11, "tensor": [[4.92, 0.32, -0.23], [-0.14, 3.81, -0.26], [-0.18, -0.44, 3.62]]}, {"site": "O1", "mean": -2.68, "tensor": [[-1.68, 0, -0.28], [0, -3.05, 0], [-0.47, 0, -3.32]]}, {"site": "O2", "mean": -2.62, "tensor": [[-1.62, 0, 0.15], [0, -2.83, 0], [-0.14, 0, -3.41]]}, {"site": "O3", "mean": -2.08, "tensor": [[-3.15, 0.1, 0.31], [0.19, -1.44, 0.08], [0.29, 0.1, -1.65]]}, {"site": "O4", "mean": -2.28, "tensor": [[-1.98, 0.53, 0.5], [0.44, -2.37, 0.57], [0.45, 0.72, -2.5]]}, {"site": "O5", "mean": -1.91, "tensor": [[-1.65, 0.12, 0], [0.15, -2.33, -0.75], [0.04, -0.64, -1.74]]}, {"site": "O6", "mean": -1.97, "tensor": [[-2.02, -0.6, 0.69], [-0.54, -1.97, 0.65], [0.65, 0.58, -1.91]]}, {"site": "O7", "mean": -2.48, "tensor": [[-1.86, 0.19, 0.52], [0.67, -2.64, -0.17], [0.79, 0.1, -2.94]]}, {"site": "O8", "mean": -2.5, "tensor": [[-1.85, -0.09, -0.69], [-0.72, -2.66, 0.17], [-0.67, 0.63, -2.99]]}, {"site": "O9", "mean": -1.73, "tensor": [[-1.86, -0.16, -0.75], [-0.26, -1.22, -0.1], [-0.77, -0.1, -2.12]]}]}, "structure": {"cell": {"a": 15.268, "b": 5.613, "c": 11.163, "beta": 130.96}, "sites": [["Bi", "4c", 0.0208, 0, 0.6933], ["Bi", "4c", 0.1546, 0.5049, 0.6464], ["Bi", "4c", 0.16, 0.5799, 0.9946], ["Zn", "2a", 0, 0.0087, 0], ["S", "4c", 0.1507, 0.4595, 0.2906], ["O", "2b", 0, 0.2734, 0.5], ["O", "2b", 0, 0.7549, 0.5], ["O", "4c", 0.0696, 0.4878, 0.3207], ["O", "4c", 0.0909, 0.9307, 0.9482], ["O", "4c", 0.1167, 0.2433, 0.1903], ["O", "4c", 0.1381, 0.6706, 0.199], ["O", "4c", 0.163, 0.7319, 0.8139], ["O", "4c", 0.1727, 0.2353, 0.8168], ["O", "4c", 0.2288, 0.9341, 0.5624]], "relaxed_in": "r²SCAN", "starting_structure": "a guess, made by putting other elements into another crystal's structure, and relaxing or resizing it with learned potentials"}, "ground_state": {"method": "r²SCAN", "program": "dft", "energy_above_hull_meV_per_atom": 0, "magnetic_order": "none"}, "notes_on_the_results": {"notes": ["The remaining notes are on the crystal's structure and ground state.", "Without spin–orbit coupling, a wide gap in r²SCAN of an oxide of Bi is typically within about 10% of the measured edge of absorption."]}, "run_times": {"this_property": ["HSE06 single point (25 atoms, 12 k-points): 39 s on 16 vCPUs (Intel Xeon).", "HSE06 DFPT permittivity and Born charges with their ground state (25 atoms, 12 k-points, further k-points of its own for the field's response): 3.4 min on 16 vCPUs (Intel Xeon).", "Together these used 65 vCPU-minutes."]}}